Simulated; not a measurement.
{"formula": "Ag2InAlTe4", "space_group": "I-4", "property": "point defect", "of": {"defect": "Te vacancy"}, "method": {"name": "HSE06 supercell at one k-point, with the atoms held where r²SCAN+rVV10 left them after a search in PBEsol, and corrected for its size", "program": "VASP 6.6.1, with our DFT code for the band gap and the permittivities, and pydefect 0.10.1 for the correction", "known_error": "Seven anion vacancies' levels were 0.5 eV from measured ones on average."}, "notes": ["Charges from +2 to −4 were calculated, in a supercell of 48 atoms whose images lie 11.9 Å apart. There, at one mean-value k-point, away from Γ, VASP relaxed 22 defect structures with PBEsol, and then, with r²SCAN+rVV10, the best at each charge that the defect held. A relaxation stops, often at its first step in the second functional, once it is predicted to gain under 4 meV more in the first or 8 meV in the second, and that gain is counted. One that runs out of steps may have up to 50 meV left. The size correction (after Kumagai and Oba) uses a static permittivity of 10.6 to 10.9 by axis.", "Only the nearest neighbours are listed, so longer bonds may be left out.", "The remaining notes are on the crystal's structure and ground state.", "r²SCAN+rVV10 puts Cu's and Ag's filled d levels too high, so such a compound's gap is typically 0.6 to 1.1 eV too narrow, and can close.", "With spin–orbit coupling a gap in r²SCAN+rVV10 is usually too narrow, so it needn't be nearer the real one than the gap without."], "caution": "Some of these results are doubtful; see the notes after them.", "values": {"host_band_gap_eV": 1.52, "stable_charges": [2, 0, -1, -2], "transition_levels": [{"charges": "+2/0", "above_valence_band_eV": 0.4, "below_conduction_band_eV": 1.12}, {"charges": "0/-1", "above_valence_band_eV": 1.2, "below_conduction_band_eV": 0.32}, {"charges": "-1/-2", "above_valence_band_eV": 1.22, "below_conduction_band_eV": 0.3}]}, "structure": {"cell": {"a": 6.407, "c": 12.401}, "sites": [["Ag", "2a", 0, 0, 0], ["Ag", "2c", 0, 0.5, 0.25], ["In", "2b", 0, 0, 0.5], ["Al", "2d", 0, 0.5, 0.75], ["Te", "8g", 0.2374, 0.2584, 0.8693]], "relaxed_in": "r²SCAN+rVV10", "starting_structure": "a calculated one, made by putting other elements into a structure from the Materials Project or the Crystallography Open Database and relaxing it with the learned potential PET-OMat"}, "ground_state": {"method": "r²SCAN+rVV10", "program": "our DFT code", "energy_above_hull_meV_per_atom": 0, "magnetic_order": "none"}, "notes_on_the_results": {"notes": ["VASP then ran HSE06 on seven of the defect's structures and on the perfect cell, with the atoms held. Those are the states that were stable in r²SCAN or might become so, and the hybrid hasn't tested any other charge. The valence-band top is the perfect cell's highest level, moved by r²SCAN's step from its k-point to the true top, and the gap of 1.5 eV is HSE06's by our DFT code. These values leave out spin–orbit coupling, which narrows the ground state's gap by 0.18 eV.", "As the Fermi level rises through the gap, the defect's charge goes from +2 to 0, then −1, then −2. (+2/0) lies 0.40 eV above the valence-band top and 1.12 eV below the conduction-band bottom. It takes more than one electron at once (negative U), and there the charge +1 lies 0.51 eV higher. (0/−1) lies 1.20 eV above the valence-band top and 0.32 eV below the conduction-band bottom. (−1/−2) lies 1.22 eV above the valence-band top and 0.30 eV below the conduction-band bottom.", "Counting from the valence-band top, the study from r²SCAN+rVV10's energies, in the same gap, has (+2/0) at 0.25 eV; (0/−1) at 0.83 eV; (−1/−2) at 1.22 eV.", "At a charge of +2, its nearest Al (at first 2.63 Å away) moves about 0.75 Å outwards, its 2 nearest Ag (at first 2.78 Å away) move about 0.65 Å outwards, and its nearest In (at first 2.80 Å away) moves about 0.85 Å outwards. At a charge of 0, one In atom nearby moves 1.0 Å towards the site, and then has 3 Te at 2.93 to 3.13 Å and 1 Al at 3.07 Å. At a charge of −1, with one unpaired electron and 45% of the atoms' spin on one In, one Te and one Al, one Ag atom nearby moves 1.4 Å towards the site, and then has 1 Al at 2.72 Å, 1 Ag at 2.75 Å, 2 Te at 2.97 to 3.03 Å and 1 In at 3.15 Å, while one other Ag atom moves 1.3 Å towards the site. At a charge of −2, one Ag atom nearby moves 1.4 Å towards the site, and then has 1 Al at 2.59 Å, 1 Ag at 2.77 Å and 2 Te at 2.96 Å, while one other Ag atom moves 1.4 Å towards the site.", "That near the conduction-band bottom, and at so high a charge, (−1/−2) may not lie in the gap at all, given the error of the correction for the cell's size.", "The charge −1 is stable by only 0.01 eV, which is within this method's error, so it may not be stable at all."]}, "run_times": {"this_property": ["Our DFT code, r²SCAN single point, 2 runs (8 atoms): 15 s (36 k-points) and 30 s (144 k-points) on 4 vCPUs (Intel Xeon).", "Our DFT code, r²SCAN single point with band energies, 3 runs (8 atoms): from 8 s (36 k-points, bands at 3 k-points) to 37 s (36 k-points, bands at 49 k-points) on 4 vCPUs, summing to 64 s.", "Our DFT code, HSE06 single point with band energies (8 atoms, 75 k-points, bands at 3 k-points): 99 s on 16 vCPUs (AMD EPYC).", "Our DFT code, r²SCAN DFPT Γ-point phonons, permittivity and Born charges with their ground state (8 atoms, 5×5×5 k-mesh, 7×7×7 k-mesh for the density and further k-points of its own for the field's response): 2.3 min on 16 vCPUs (AMD EPYC).", "pydefect, finite-size charge corrections, 34 runs: 2 to 3 s each on 4 vCPUs, summing to 84 s.", "Its runs, timed or not, include those on the perfect crystal, and the semilocal search for the defect's structures."]}}